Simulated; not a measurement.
{"formula": "CsNaGeF6", "space_group": "Pbcm", "property": "refractive index and optical absorption", "method": {"name": "r²SCAN by independent particles, moved to HSE06's gap, without excitons, local fields, phonons or spin–orbit coupling", "program": "dft", "known_error": "In our tests on 54 crystals with direct gaps over 1.2 eV, it missed the refractive index measured below the gap by 3% on average, while Abbe numbers were about a quarter too high, and absorption near the edge was often only half the measured."}, "notes": ["The onsets rest on HSE06's gap, which is too narrow in such halides, and leave out excitons, which lower a real edge and so take back part of that error. In our tests on five, that gap lay from 1.5 eV under the measured edge of absorption to 0.3 above it.", "The remaining notes are on the crystal's structure and ground state.", "The gap of a halide in r²SCAN is typically 25 to 35% too narrow, by our tests."], "values": {"refractive_index_at_long_wavelengths": 1.42, "electronic_permittivity": 2.01, "refractive_index_at_589_nm": 1.42, "refractive_index_at_589_nm_by_polarisation": {"along a": 1.42, "along b": 1.42, "along c": 1.43}, "birefringence_at_long_wavelengths": 0.004, "birefringence_at_589_nm": 0.004, "abbe_number": 100, "onset_of_direct_absorption_at_1_per_μm_eV": 9.04, "onset_above_band_gap_eV": 0.56, "onset_of_direct_absorption_at_10_per_μm_eV": 9.52, "direct_absorption_at_589_nm_per_μm": 0, "efficiency_of_an_ideal_solar_cell_0.5_μm_thick_by_direct_absorption_percent": 0.0}, "structure": {"cell": {"a": 6.487, "b": 10.817, "c": 8.219}, "sites": [["Cs", "4c", 0.1683, 0.25, 0], ["Na", "4d", 0.2973, 0.5696, 0.25], ["Ge", "4d", 0.2705, 0.9221, 0.25], ["F", "4d", -0.0036, 0.4704, 0.25], ["F", "4d", 0.1862, 0.7631, 0.25], ["F", "4d", 0.3538, 0.0824, 0.25], ["F", "4d", 0.4611, 0.3765, 0.25], ["F", "8e", 0.2681, 0.5768, 0.5313]], "relaxed_in": "r²SCAN", "starting_structure": "a calculated one from the Materials Cloud three-dimensional crystals database, as copied in the data set Massive Atomic Diversity"}, "ground_state": {"method": "r²SCAN", "program": "dft", "energy_above_hull_meV_per_atom": 1, "magnetic_order": "none"}, "notes_on_the_results": {"notes": ["Every transition is moved up by 1.44 eV, which makes the least direct gap 8.51 eV, as in HSE06. The band gap in HSE06 is 8.48 eV, and without phonons nothing is absorbed between the two.", "The transition across r²SCAN's least direct gap, at Γ, is forbidden or nearly so: its Kane energy 2|p|²/m is under 0.01 eV. The first transition at that point whose mean Kane energy is 1 eV or more lies 0.51 eV higher.", "Direct absorption that is under 1 per μm, but can still matter in a thick piece, begins at the least direct gap of 8.51 eV.", "Some polarisation reaches 1 per μm at 9.02 eV, and at 9.13 eV all of them do, a spread of 0.11 eV. By axis, it is first reached at 9.02 eV along a, 9.04 eV along b and 9.13 eV along c.", "Up to 16 eV, the mean ε₂, smoothed by 0.1 eV, has peaks of 1.2 at 10.6 eV and 2.4 at 13.4 eV."]}, "run_times": {"this_property": ["HSE06 single point with band energies (36 atoms, 12 k-points, bands at 6 k-points): 43 s on 16 vCPUs (AMD EPYC).", "r²SCAN single point with independent-particle optics (36 atoms, 36 k-points, 135 empty bands, k·p interpolation between the k-points): 26 min on 4 vCPUs (AMD EPYC).", "r²SCAN single point with independent-particle optics (36 atoms, 36 k-points, 1 k-point for the optics, 87 empty bands): 22 s on 16 vCPUs (AMD EPYC).", "Together these used 2.0 vCPU-hours."]}}